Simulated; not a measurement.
{"material": "amorphous B₀.₇La₀.₃O₁.₀₉N₀.₂₇ on GaN", "family": "amorphous insulators on GaN and silicon carbide", "design": {"channel": "GaN", "host": "B", "guest": "La", "share": 0.3, "nitrogen": 0.2}, "what": "band alignment of amorphous B₀.₇La₀.₃O₁.₀₉N₀.₂₇ on GaN(0001)", "method": "The line-up is the mean of 10 stacks in r²SCAN, and the insulator's edges are the median of 6 vibrating cells in dielectric-dependent PBE0. All were quenched with the learned potential PET-MAD. The channel's edges are HSE06's, with spin–orbit coupling. The code is our DFT code, but for the channel's lattice and spin–orbit shift and the permittivity, which are VASP's. The interfaces are abrupt, with no interlayer. A stack has a gap if r²SCAN gives it over 0.3 eV at its one k-point. The others are averaged in, and the barriers are unsound if they are the majority. The optical permittivity is from r²SCAN in VASP.", "check_against_measurements": {"summary": "Barriers for holes were compared with 18 photoemission values from three groups, mostly of simple oxides on GaN. A change of insulator within one group's values was 0.63 eV off, against 1.03 eV for predicting no change, but among the metal oxides alone it was hardly better than predicting no change. Barriers for electrons failed the same check (1.6 eV off, no better than no change), and oxynitrides, the interface's own dipole and the other properties are unchecked.", "properties": {"barrier for holes": {"bar": "missed, with an error in a change of 0.63 eV, where 0.5 was allowed and predicting no change gives 1.03", "least_change_taken_as_resolved": "0.65 eV"}}, "failed": {"barrier for electrons": "an error in a change of 1.63 eV, against a bar of 0.50 and 1.60 for predicting no change"}}, "caveats": ["The hybrid's gaps of these glasses can miss those of real films by about 2 eV either way. Silica's is 9.9 eV against a measured 8.9 (Afanas'ev and Stesmans, 2000), and MgO's barriers on GaN are 2.3 eV for holes and 0.1 for electrons, against a measured 1.2 and 2.8 (Supardan and colleagues, 2019)."], "caution": "Some of these results are doubtful; see the notes after them.", "percent_of_stacks_with_a_gap": 100.0, "channel_gap_ev": 3.154, "values": {"electron_barrier_ev": 2.882, "hole_barrier_ev": 0.323, "insulator_gap_ev": 6.359, "density_g_cm3": 3.674, "optical_permittivity": 3.085}, "standard_errors_of_sampling": {"electron_barrier_ev": 0.088, "hole_barrier_ev": 0.152, "insulator_gap_ev": 0.111, "density_g_cm3": 0.066, "optical_permittivity": 0.052}, "definitions": "The barrier for holes is the channel's valence edge less the insulator's, and that for electrons is the insulator's conduction edge less the channel's. By our own rule, the glass's valence edge passes over one filled level for every 20 anions, which in oxides usually puts it 0.2 to 0.7 eV under the highest, and with nitrogen can put it further. Its conduction edge passes over up to as many empty levels that are spread over fewer than ten atoms.", "notes_on_the_results": {"known_limit": "Against 12 measured cases on GaN and SiC, ten of this method's conduction edges were within about 0.8 eV, as often high as low. MgO's was about 3 eV too low, and that of an oxide of Al and Ti 1.5 eV too high. So a change in the barrier for electrons between insulators was no better than predicting none. "}, "run_times": ["r²SCAN and HSE06 on the channel's crystal in our DFT code (4 atoms): 11 s on 16 vCPUs (Intel Xeon).", "melt, quench and vibrations of the glass with PET-MAD, 6 runs (118 atoms): 1,949 to 2,752 s each on 4 vCPUs (AMD EPYC).", "r²SCAN relaxation of the glass in our DFT code, 6 runs (118 atoms): 294 to 1,319 s each on 16 vCPUs (AMD EPYC, Intel Xeon).", "levels of the glass in our DFT code, once with HSE06 and twice with dielectric-dependent PBE0, 6 runs (118 atoms): 218 to 695 s each on 16 vCPUs (AMD EPYC, Intel Xeon).", "melt and quench of the insulator on the channel with PET-MAD, 10 runs (304 atoms): 1,348 to 1,981 s each on 16 vCPUs (AMD EPYC).", "r²SCAN relaxation of the stack in our DFT code, 10 runs (394 atoms): 494 to 1,292 s each on 16 vCPUs (AMD EPYC, Intel Xeon)."]}